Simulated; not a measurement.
{"formula": "Ni2AlO4", "space_group": "Imma", "property": "electric field gradients and quadrupole couplings", "method": {"name": "r²SCAN+U (U = 2.4 eV on Ni)", "program": "our DFT code", "known_error": "In our tests on 74 crystals, none a known magnet or with a U, 83 quadrupole couplings lay typically 10% from the measured ones, but small ones can be far off, and in four salts with nearly degenerate d orbitals Fe's Mössbauer splittings were mostly 1.6 to 3 times too large."}, "notes": ["The gradients are for atoms at rest. Vzz is the tensor's principal value of largest size. A coupling is the size of eQVzz/h, for the isotope's tabulated quadrupole moment Q (Stone, IAEA, INDC(NDS)-0833, 2021). A site's number counts its element's sites in the structure's order.", "The gradients are those of the magnetic state, whose order, uneven filling of the orbitals or slight distortion can give a site a gradient or an asymmetry that the structure's symmetry forbids. Where it makes a site's atoms differ, the largest is given. An NQR line leaves out the hyperfine field of that order, which would split it.", "The remaining notes are on the crystal's structure and ground state.", "r²SCAN+U can choose the wrong magnetic order, or give one to a crystal that really has none."], "caution": "Some of these results are doubtful; see the notes after them.", "values": {"sites": {"Ni1": {"Vzz_1e21_V_per_m2": 1.63, "asymmetry": 0.26, "isotope": "61Ni", "quadrupole_coupling_size_MHz": 6.38, "highest_NQR_line_MHz": 3.23}, "Ni2": {"Vzz_1e21_V_per_m2": 4.87, "asymmetry": 0.85, "isotope": "61Ni", "quadrupole_coupling_size_MHz": 19.1, "highest_NQR_line_MHz": 10.6}, "Al": {"Vzz_1e21_V_per_m2": 0.82, "asymmetry": 0.57, "Vzz_axis": "along a", "isotope": "27Al", "quadrupole_coupling_size_MHz": 2.91, "highest_NQR_line_MHz": 0.826}, "O1": {"Vzz_1e21_V_per_m2": -4.28, "asymmetry": 0.87, "isotope": "17O", "quadrupole_coupling_size_MHz": 2.65, "highest_NQR_line_MHz": 0.717}, "O2": {"Vzz_1e21_V_per_m2": 4.93, "asymmetry": 0.51, "isotope": "17O", "quadrupole_coupling_size_MHz": 3.05, "highest_NQR_line_MHz": 0.875}}}, "structure": {"cell": {"a": 6.086, "b": 5.737, "c": 7.641}, "sites": [["Ni", "4c", 0.25, 0.25, 0.25], ["Ni", "4e", 0, 0.25, 0.6018], ["Al", "4a", 0, 0, 0], ["O", "8h", 0, 0.022, 0.247], ["O", "8i", 0.2059, 0.25, 0.002]], "relaxed_in": "r²SCAN+U (U = 2.4 eV on Ni)", "starting_structure": "a calculated one from the Materials Project"}, "ground_state": {"method": "r²SCAN+U", "program": "our DFT code", "energy_above_hull_meV_per_atom": 55, "magnetic_order": "ferrimagnetic"}, "notes_on_the_results": {"notes": ["By Löwdin's projections, Al's p orbital along the axis of Vzz holds 0.45 electrons, and the two across it 0.44 each on average. These counts move charge from anions to cations, so they compare only between sites with like neighbours, and to about 0.03 electron. In our tests an imbalance of under 0.2 electron followed the gradient poorly.", "The gradient at Ni1 and Ni2 is less sure than the known error says. In our repeats of gradients over 0.3 × 10²¹ V/m² that passed our other checks, our DFT code's and VASP's sizes differed by over a quarter at 17 of 48 sites of Ni and 12 of 44 of Ir, against 4% of all others.", "At Ni1, Ni2, O1 and O2, a coarser mesh of k-points may change the gradient by up to a quarter, or by 0.04 × 10²¹ V/m² where it is small.", "Where the asymmetry is near 1, Vzz's sign and axis say little.", "The remaining notes are on the crystal's structure and ground state.", "The electrons with a U may settle in several states, and this is the lowest that a search found in this cell.", "The crystal comes out as a metal with its U, which suits insulators: a U favours moments, and an order of charges or orbitals that would open a gap can be missed."]}, "run_times": {"this_property": ["Our DFT code, r²SCAN+U single point with electric field gradients, 2 runs (14 atoms, spin-polarised): 33 s (9×9×9 k-mesh) and 66 s (11×11×11 k-mesh) on 16 vCPUs (AMD EPYC).", "Our DFT code, r²SCAN+U single point (14 atoms, 720 k-points, spin-polarised): 37 s on 16 vCPUs (AMD EPYC).", "Together these used 36 vCPU-minutes."]}}